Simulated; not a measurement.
{"property": "binding energies and charge levels of a defect pair", "host": "SiGe, ordered as zinc blende (the real alloy is random)", "formula": "SiGe", "space_group": "F-43m", "defect": "As on a site of Si next to an interstitial O", "symbol": "As_Si–O_i", "method": "The defects' values and the gaps are calculated by DFT, and not measured. The main ones are the hybrid HSE06's, with r²SCAN's beside them where those were obtained. The program is the DFT code, a plane-wave PAW code, at 420 eV, with one mean-value k-point in each supercell. In every functional the cell is held at r²SCAN's lattice, and the host's sites and the distances between them are r²SCAN's. At each charge r²SCAN relaxed many starts in the small cell (sites, bonds made or broken, spins and random moves), and the best of those in the main cell. HSE06 then relaxed the best few at the charges that might be stable, with further starts where a carrier might settle on one atom. In the main cell the lowest states' energies add r²SCAN's change from that k-point to a 2×2×2 mesh. Charged cells have Kumagai and Oba's correction (Phys. Rev. B 89, 195205), by our own code, with the static permittivity. Band edges are the perfect crystal's in the same functional, a hybrid's from a coarse mesh plus r²SCAN's change to a fine one, and they aren't shifted to the measured gap. As a check of the size, r²SCAN's lowest structures were relaxed again in the large cell. There is no spin–orbit coupling, dispersion term or vibrational energy. Each run's spin is collinear and fixed. Open shells with no net spin were tried only on dangling bonds in a covalent crystal, or where some moments had turned over by themselves. Holes on separate anions were mostly tried only with parallel spins, so their net spin is undecided.", "known_error": "Against 60 measured levels of pairs, most of them in Si and none a deep one in an oxide, this method's HSE06 missed by 0.09 eV on average and by at most 0.42, so close levels or spins may be in the wrong order, and 14 of the 60 came out metastable or at or beyond a band's edge. Against 18 measured binding energies HSE06 missed by 0.21 eV on average and by at most 0.74, nearly always binding too strongly. Other functionals' values weren't checked against measurements. Levels in wide-gap oxides and nitrides are probably less sure, since they move with the share of exact exchange. The large cell moved about 95% of r²SCAN's levels and bindings by 0.09 eV or less, though it tends to move a layered host's further. Searching 61 defects again, with three times the random moves, found a lower state in HSE06 for 5 of them, by 0.2 to 0.5 eV, and at 7 of 183 stable charges.", "definitions": "The two parts are nearest neighbours of their kinds of site, and an interstitial lies beside its partner or on an atom beside it. A binding energy is the separate parts' energy less the pair's, so it's positive where they attract. At a fixed charge the parts share it in the cheapest way that their counted states allow, which may leave a hole (h⁺) or an electron (e⁻) to the crystal. At a given Fermi level each has its own stable charge, and electrons come and go at that level. A neutral defect is the lowest of its neutral state and its charged ones with their carriers given to the crystal, at the band's edge or self-trapped. Each charge has the lowest sites, shape and spin that were found for it, so a level may join states on unlike sites. Levels are thermodynamic. Stable charges, structures and unlabelled values are HSE06's. A level at or just beyond an edge is of a localised state, and may lie inside the real gap, above all where HSE06's is too narrow. Another functional's values are for the same charges, from its own valence band, and may lie outside its own gap. They're left out where no such state was obtained in it, or its lowest isn't counted. A state isn't counted if a carrier has over 30% of its weight spread on the far half of the atoms, so shallow, hydrogen-like levels are missing, and such a donor or acceptor shows as charged across the gap. Nor is one in which the host breaks down at an extreme charge, by joining its anions with more holes than the parts bring or by further atoms leaving their sites, though most that have a milder charge's shape do count, as do most pairs with v_O at +2. Such states weren't searched in full. A state's energy is its cell's less the perfect cell's, with its electrons exchanged at the valence band's top and no reservoir for its atoms. Its nearest atoms are in Å from its middle. An atom's moment is the spin in its share of the cell, which can be a neighbour's dangling bond's. A small v is a vacancy.", "notes_with_values_in_HSE06_unless_they_name_another_method": ["Some of these results are doubtful; see the notes after them."], "band_gap_eV": {"HSE06": 1.1, "r2SCAN": 0.77}, "binding_energies": {"at_fixed_charge": [{"reaction": "As_Si(+1) + O_i(0) → As_Si–O_i(+1)", "binding_eV": {"HSE06": 0.09, "r2SCAN": 0.1, "r2SCAN_in_the_large_cell": 0.1}}], "by_fermi_level_in_HSE06": [{"fermi_level": "the valence band's top", "reaction": "As_Si(+1) + O_i(0) → As_Si–O_i(+1)", "binding_eV": {"HSE06": 0.09}}, {"fermi_level": "mid-gap", "reaction": "As_Si(+1) + O_i(0) → As_Si–O_i(+1)", "binding_eV": {"HSE06": 0.09}}, {"fermi_level": "the conduction band's bottom", "reaction": "As_Si(+1) + O_i(0) → As_Si–O_i(+1)", "binding_eV": {"HSE06": 0.09}}], "between_neutral_defects_in_HSE06": {"binding_eV": {"HSE06": 0.09}, "with_their_carriers_in_the_crystal": ["As_Si–O_i(+1)", "As_Si(+1)"]}}, "stable_charges_in_HSE06": [1], "charge_transition_levels": [], "parts_alone": {"As_Si": {"stable_charges_in_HSE06": [1], "charge_transition_levels": []}, "O_i": {"stable_charges_in_HSE06": [0], "charge_transition_levels": []}}, "states": [{"method": "HSE06, with r²SCAN's change to the finer mesh in its energy", "charge": 1, "stable_for_fermi_levels_eV": [0.0, 1.1], "net_spin_μB": 0, "structure": "One O lies between the sites, with 1 Si at 1.61 Å and 1 Ge at 1.76 Å. One As lies on a 4-fold site of Si, with 4 Ge at 2.44 to 2.50 Å and 1 O at 2.96 Å. Those two atoms are 2.96 Å apart. Of the host's other atoms, these have drawn apart: Ge–Si from 2.40 to 3.25 Å.", "energy_eV": {"HSE06": -4787.832}, "of_which_Kumagai_Oba_correction_eV": 0.13, "nearest_atoms": ["O -0.17 1.14 0.93", "As 0.17 -1.14 -0.93", "Si 0.47 1.99 2.14", "Ge -1.49 0.15 0.32", "Ge -1.25 -2.53 -2.33", "Ge 1.63 -2.42 0.63", "Ge 1.62 0.44 -2.20", "Ge 1.74 3.32 0.65", "Si -2.68 1.77 -0.94", "Ge 1.67 0.43 3.45"]}, {"method": "HSE06, with r²SCAN's change to the finer mesh in its energy", "charge": 0, "stable_for_fermi_levels_eV": null, "net_spin_μB": 1, "structure": "One O lies between the sites, with 1 Si at 1.61 Å and 1 Ge at 1.77 Å. One As lies on a 4-fold site of Si, with 4 Ge at 2.44 to 2.51 Å and 1 O at 2.92 Å. Those two atoms are 2.92 Å apart. Of the host's other atoms, these have drawn apart: Ge–Si from 2.40 to 3.26 Å. No atom near it has a moment of 0.1 μB.", "energy_eV": {"HSE06": -4786.732}, "of_which_Kumagai_Oba_correction_eV": 0}, {"method": "HSE06, with r²SCAN's change to the finer mesh in its energy", "charge": -1, "stable_for_fermi_levels_eV": null, "net_spin_μB": 0, "structure": "One As lies on a 4-fold site of Si, with 4 Ge at 2.44 to 2.51 Å and 1 O at 2.70 Å. One O lies between the sites, with 2 Si at 1.74 Å. Those two atoms are 2.70 Å apart.", "energy_eV": {"HSE06": -4785.614}, "of_which_Kumagai_Oba_correction_eV": 0.037}], "search": {"charges_tried": [-3, -2, -1, 0, 1, 2, 3], "r2SCAN_relaxations_in_the_small_cell": 402, "r2SCAN_relaxations_in_the_main_cell": 23, "HSE06_relaxations": 6}, "host_crystal": {"lattice": "relaxed in r²SCAN", "primitive_cell_Å": ["2.7725 -2.7725 0.0000", "-2.7725 0.0000 -2.7724", "2.7725 2.7725 0.0000"], "atoms_Å": ["Ge 2.7725 2.7725 0.0000", "Si 1.3863 -1.3863 -1.3862"], "static_permittivity_in_r2SCAN_xx_yy_zz": [13.0, 13.0, 13.0], "supercells": {"small": {"atoms": 64, "nearest_image_Å": 11.1}, "main": {"atoms": 216, "nearest_image_Å": 16.6, "matrix": [[3, 6, 3], [3, 0, 3], [3, 0, -3]], "k_point": [0.23, -0.23, -0.25]}, "large": {"atoms": 512, "nearest_image_Å": 22.2}}}, "notes_on_the_results": {"notes_with_values_in_HSE06_unless_they_name_another_method": ["As_Si–O_i(+1) is metastable: in r²SCAN the same atoms are 0.13 eV lower as another defect, which isn't counted and wasn't itself searched. There: One Ge lies on a 4-fold site of Si, with 4 Ge at 2.41 to 2.45 Å. One As lies on a 4-fold site of Ge, with 4 Si at 2.37 to 2.44 Å and 1 O at 2.87 Å. One O lies between the sites, with 1 Si at 1.60 Å and 1 Ge at 1.79 Å. Of the host's other atoms, these have drawn apart: Ge–Si from 2.40 to 3.25 Å."]}, "run_times": ["search of many r²SCAN relaxations, four at a time, in the small cell, 12 runs (64 to 65 atoms): 842 to 2,127 s each on 16 vCPUs (AMD EPYC).", "r²SCAN relaxation, in the main cell, 24 runs: 5 to 12 s each on one H100.", "HSE06 band edges, in the primitive cell (2 atoms): 12 s on 32 vCPUs (AMD EPYC).", "r²SCAN band edges, in the primitive cell, 2 runs (2 atoms): 7 to 19 s each on 32 vCPUs (AMD EPYC).", "HSE06 relaxation, in the main cell, 7 runs: 10 to 27 s each on one H100.", "r²SCAN single point, in the main cell on 2×2×2 k-points, 11 runs: 7 to 14 s each on one H100.", "r²SCAN single point, in the main cell, 5 runs: 4 to 6 s each on one H100.", "r²SCAN relaxation, in the large cell, 4 runs: 13 to 32 s each on one H100."]}